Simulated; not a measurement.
{"formula": "CsAcO2", "space_group": "P6_3/mmc", "property": "refractive index and optical absorption", "method": {"name": "r²SCAN by independent particles, moved to HSE06's gap, without excitons, local fields, phonons or spin–orbit coupling", "program": "dft", "known_error": "In our tests on 54 crystals with direct gaps over 1.2 eV, it missed the refractive index measured below the gap by 3% on average, while Abbe numbers were about a quarter too high, and absorption near the edge was often only half the measured."}, "notes": ["The remaining notes are on the crystal's structure and ground state.", "The gap in r²SCAN is typically 20 to 30% too narrow, by our tests.", "With spin–orbit coupling a gap in r²SCAN is usually too narrow, so it needn't be nearer the real one than the gap without."], "caution": "Some of these results are doubtful; see the notes after them.", "structure": {"cell": {"a": 3.9, "c": 13.864}, "sites": [["Cs", "2c", "1/3", "2/3", 0.25], ["Ac", "2a", 0, 0, 0], ["O", "4f", "1/3", "2/3", 0.5878]], "relaxed_in": "r²SCAN", "starting_structure": "a guess, made by putting other elements into another crystal's structure, and relaxing or resizing it with learned potentials"}, "values": {"refractive_index_at_long_wavelengths": 1.9, "electronic_permittivity": 3.6, "refractive_index_at_589_nm": 1.93, "refractive_index_at_589_nm_by_polarisation": {"across c": 1.95, "along c": 1.91}, "birefringence_at_long_wavelengths": 0.04, "birefringence_at_589_nm": 0.043, "abbe_number": 34, "onset_of_direct_absorption_at_1_per_μm_eV": 4.63, "onset_above_band_gap_eV": 0.45, "onset_of_direct_absorption_at_10_per_μm_eV": 5.11, "direct_absorption_at_589_nm_per_μm": 0, "efficiency_of_an_ideal_solar_cell_0.5_μm_thick_by_direct_absorption_percent": 0.0}, "ground_state": {"method": "r²SCAN", "program": "dft", "energy_above_hull_meV_per_atom": 0, "magnetic_order": "none"}, "notes_on_the_results": {"notes": ["Every transition is moved up by 0.89 eV, which makes the least direct gap 4.18 eV, as in HSE06. That is also its band gap.", "The transition across r²SCAN's least direct gap, at M, is weak: its Kane energy 2|p|²/m is 0.02 eV, as a mean over polarisations (0.04 across c and 0.00 along c). The first transition at that point whose mean Kane energy is 1 eV or more lies 1.29 eV higher.", "Direct absorption that is under 1 per μm, but can still matter in a thick piece, begins at the least direct gap of 4.18 eV.", "Some polarisation reaches 1 per μm at 4.50 eV, and at 4.69 eV all of them do, a spread of 0.19 eV. By axis, it is first reached at 4.50 eV across c and 4.69 eV along c.", "Up to 11 eV, the mean ε₂, smoothed by 0.1 eV, has peaks of 3.8 at 6.5 eV, 3.7 at 7.9 eV and 3.8 at 8.6 eV.", "Spin–orbit coupling, which is left out, narrows the least direct gap by 0.25 eV, and may move the onsets by as much.", "The onsets share the error of HSE06's gap. In our tests on crystals other than halides to which it gave 4 to 6 eV, HSE06 missed 14 measured band gaps by 0.4 eV on average, nearly always too narrow, and 28 edges of absorption by as much, either way."]}, "run_times": {"this_property": ["HSE06 single point with band energies (8 atoms, 50 k-points, bands at 5 k-points): 33 s on 16 vCPUs (Intel Xeon).", "r²SCAN single point with independent-particle optics, 2 runs (8 atoms, 98 k-points): 15 s (1 k-point for the optics, 40 empty bands) and 4.8 min (59 empty bands, k·p interpolation between the k-points) on 4 vCPUs (Intel Xeon).", "Together these used 29 vCPU-minutes."]}}